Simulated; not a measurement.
{"formula": "Li3Ni2PtO6", "space_group": "C2/m", "property": "electric field gradients and quadrupole couplings", "method": {"name": "r²SCAN+U (U = 2.4 eV on Ni)", "program": "our DFT code", "known_error": "In our tests on 74 crystals, none a known magnet or with a U, 83 quadrupole couplings lay typically 10% from the measured ones, but small ones can be far off, and in four salts with nearly degenerate d orbitals Fe's Mössbauer splittings were mostly 1.6 to 3 times too large."}, "notes": ["The gradients are for atoms at rest. Vzz is the tensor's principal value of largest size. A coupling is the size of eQVzz/h, for the isotope's tabulated quadrupole moment Q (Stone, IAEA, INDC(NDS)-0833, 2021). A site's number counts its element's sites in the structure's order.", "Spin–orbit coupling is left out, which can move the gradients at and beside Pt. In our tests it moved some heavy elements' by next to nothing, and Bi's in Bi₂Se₃ by over half.", "The gradient at Ni is less sure than the known error says. In our repeats of gradients over 0.3 × 10²¹ V/m² that passed our other checks, our DFT code's and VASP's sizes differed by over a quarter at 17 of 48 sites of Ni and 12 of 44 of Ir, against 4% of all others.", "The gradients are those of the magnetic state, whose order, uneven filling of the orbitals or slight distortion can give a site a gradient or an asymmetry that the structure's symmetry forbids. Where it makes a site's atoms differ, the largest is given. An NQR line leaves out the hyperfine field of that order, which would split it.", "The remaining notes are on the crystal's structure and ground state.", "r²SCAN+U can choose the wrong magnetic order, or give one to a crystal that really has none."], "caution": "Some of these results are doubtful; see the notes after them.", "values": {"sites": {"Li1": {"Vzz_1e21_V_per_m2": 0.1, "asymmetry": 0.79, "Vzz_axis": "at 77° to its shortest bond (to O)", "isotope": "7Li", "quadrupole_coupling_size_MHz": 0.092, "highest_NQR_line_MHz": 0.051}, "Li2": {"Vzz_1e21_V_per_m2": 0.06, "asymmetry": 0.85, "Vzz_axis": "at 67° to its shortest bond (to O)", "isotope": "7Li", "quadrupole_coupling_size_MHz": 0.061, "highest_NQR_line_MHz": 0.034}, "Ni": {"Vzz_1e21_V_per_m2": 0.5, "asymmetry": 0.22, "isotope": "61Ni", "quadrupole_coupling_size_MHz": 1.96, "highest_NQR_line_MHz": 0.987}, "Pt": {"Vzz_1e21_V_per_m2": null}, "O1": {"Vzz_1e21_V_per_m2": 7.78, "asymmetry": 0.1, "isotope": "17O", "quadrupole_coupling_size_MHz": 4.82, "highest_NQR_line_MHz": 1.44}, "O2": {"Vzz_1e21_V_per_m2": 8.29, "asymmetry": 0.06, "isotope": "17O", "quadrupole_coupling_size_MHz": 5.13, "highest_NQR_line_MHz": 1.54}}}, "structure": {"cell": {"a": 5.151, "b": 8.906, "c": 5.046, "beta": 110.12}, "sites": [["Li", "2a", 0, 0, 0], ["Li", "4g", 0, 0.3301, 0], ["Ni", "4h", 0, 0.167, 0.5], ["Pt", "2d", 0, 0.5, 0.5], ["O", "4i", 0.2509, 0, 0.729], ["O", "8j", 0.2404, 0.3367, 0.7328]], "relaxed_in": "r²SCAN+U (U = 2.4 eV on Ni)", "starting_structure": "a calculated one from the Alexandria database"}, "ground_state": {"method": "r²SCAN+U", "program": "our DFT code", "energy_above_hull_meV_per_atom": 4, "magnetic_order": "ferromagnetic"}, "notes_on_the_results": {"notes": ["In 10²¹ V/m², Vzz comes out as +3.67 (asymmetry 0.32) at Pt. That isn't given as a value, since it's what is left of large parts that cancel, on which our codes have disagreed.", "At Ni, O1 and O2, a coarser mesh of k-points may change the gradient by up to a quarter, or by 0.04 × 10²¹ V/m² where it is small.", "Where the asymmetry is near 1, Vzz's sign and axis say little.", "The remaining notes are on the crystal's structure and ground state.", "The electrons with a U may settle in several states, and this is the lowest that a search found in this cell.", "The ground state's Fermi level lies about 0.3 eV below a gap of about 2.4 eV, with 1 hole between them for every 12 atoms.", "The crystal comes out as a metal with its U, which suits insulators: a U favours moments, and an order of charges or orbitals that would open a gap can be missed."]}, "run_times": {"this_property": ["Our DFT code, r²SCAN+U single point with electric field gradients, 2 runs (12 atoms, spin-polarised): 51 s (864 k-points) and 1.9 min (1,617 k-points) on 16 vCPUs (Intel Xeon)."]}}